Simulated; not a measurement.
{"formula": "Al0.369Ga0.631P", "space_group": "F-43m", "property": "random alloy", "of": {"alloy": "Al1-xGaxP", "x": 0.631}, "method": {"name": "r²SCAN on a special quasirandom cell of 130 atoms, at 0 K and without the entropy of mixing; the gap is HSE06's without spin–orbit coupling, self-consistent on one k-point, plus what a dense mesh adds in the end members, and with degenerate band edges averaged", "program": "The DFT code, and icet 4.0 for the arrangement", "known_error": "In our tests on 14 alloys of tetrahedral semiconductors, the gap (with spin–orbit coupling, where that was calculated) was on average 0.2 eV narrower than the measured one (mostly at low temperature); outside the nitrides the bowing was on average 0.1 eV off, and usually too small; and six alloys' interaction parameters lay on average 0.03 eV from those fitted to phase diagrams, usually above."}, "notes": ["A point with no name holds a band edge of an end member, and in the alloy may lie on a valley's slope.", "The gap with spin–orbit coupling is HSE06's, less the 0.02 eV that the coupling takes from the end members' gaps in r²SCAN, in proportion.", "The distances are means over each shared site's 4 nearest atoms.", "Our list of phases has no other structure of this formula, so none was compared.", "Coordinates of k are in the reciprocal axes of the conventional cell."], "structure": {"cell": {"a": 5.462}, "sites": [[{"Al": 0.369, "Ga": 0.631}, "4a", 0, 0, 0], ["P", "4c", 0.25, 0.25, 0.25]], "relaxed_in": "r²SCAN", "starting_structure": "one between the relaxed AlP and GaP, both begun in the structure of AlP, which is a measured one from the Crystallography Open Database"}, "values": {"band_gap_eV": 2.27, "band_gap_with_spin_orbit_eV": 2.25, "gap_type": "indirect", "valence_top_at": "Γ", "conduction_bottom_at": "X", "least_direct_gap_at_the_points_calculated_eV": 3.2, "gaps_to_the_conduction_edge_at_other_points_eV": {"near k = (0.85, 0, 0)": 2.33}, "bowing_at_this_x_eV": 0.06, "end_members_gaps_in_this_structure_eV": {"AlP": 2.29, "GaP": 2.26}, "mixing_energy_meV_per_atom": 2.7, "interaction_parameter_eV_per_shared_site": 0.023, "formation_energy_eV_per_atom": -0.604, "density_g_per_cm3": 3.46, "volume_Å3_per_atom": 20.37, "volume_above_vegards_law_percent": 0.0, "mean_nearest_neighbour_distances_Å": {"Al–P": 2.37, "Ga–P": 2.36}}, "ground_state": {"method": "r²SCAN", "program": "dft", "energy_above_hull_meV_per_atom": 3}, "notes_on_the_results": {"notes": ["The structure is the supercell's average, in AlP's symmetry, and the atoms lie up to 0.01 Å from its sites. A learned potential took the relaxation's first steps, and DFT finished it.", "The formation energy is relative to fcc Al, α-Ga and black P (measured enthalpies start from red P or else from white P, which lies higher)."]}, "run_times": {"this_property": ["The learned potential PET-MAD, first guess at the structure, which DFT may not use, 2 runs (2 atoms): 10 to 13 s each on 4 vCPUs.", "r²SCAN single point, 6 runs (2 atoms): from 2 s (1,024 k-points) to 10 s (520 k-points) on 4 vCPUs, summing to 27 s.", "r²SCAN relaxation, 2 runs (2 atoms, 6×6×6 k-mesh, 4 steps): 4 to 5 s each on 4 vCPUs (Intel Xeon).", "r²SCAN relaxation (130 atoms, 2×2×2 k-mesh, 4 steps): 23 min on 16 vCPUs (Intel Xeon).", "r²SCAN single point with band energies, 9 runs (2 atoms): from 1 s (6×6×6 k-mesh, bands at 27 k-points) to 3 s (65 k-points, bands at 5 k-points) on 4 vCPUs, summing to 22 s.", "r²SCAN single point with band energies (130 atoms, 1 k-point, bands at 7 k-points): 7.2 min on 16 vCPUs (Intel Xeon).", "The learned potential PET-MAD, relaxations of the shaken end members, with the choice of their supercell (130 atoms): 52 s on 4 vCPUs (Intel Xeon).", "HSE06 single point with band energies, 4 runs (2 atoms, bands at 5 k-points): from 15 s (6×6×6 k-mesh) to 75 s (65 k-points) on 16 vCPUs, summing to 2.1 min.", "icet and the learned potential PET-MAD, search for a special quasirandom structure, and its relaxation to start DFT from (130 atoms): 33 s on 4 vCPUs (Intel Xeon).", "r²SCAN+SOC single point with band energies, 2 runs (2 atoms, 65 k-points, bands at 5 k-points): 8 to 9 s each on 4 vCPUs.", "HSE06 single point with unfolded bands (130 atoms, 1 k-point, bands at 3 k-points): 13 min on 32 vCPUs (AMD EPYC).", "Together these used 16 vCPU-hours.", "Its runs, timed or not, include those on its pure end members."]}}